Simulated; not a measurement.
{"formula": "TmFeO3", "space_group": "Pnma", "property": "the electronic and static permittivities, Born charges and optical vibrations at Γ", "method": {"name": "the dielectric response, starting from the crystal as relaxed in r²SCAN+U (U = 2.5 eV on Fe)", "program": "our DFT code", "run_in": "r²SCAN+U, with HSE06's ε∞", "as_run": ["Our DFT code calculated the vibrations at Γ and the Born charges in r²SCAN+U, from the forces and the Berry phases with atoms moved, for the relaxed crystal, in its magnetic order. Perturbation theory here doesn't take that functional with spin, so the electronic permittivity is HSE06's, on the same structure. In our tests HSE06's electronic permittivity was 5% below the measured one in MnO, and 7 to 25% below PBEsol+U's in four oxides."], "by_quantity": ["birefringence: HSE06, on the structure from r²SCAN+U, of the electrons alone, at long wavelengths; in size", "electronic permittivity: HSE06, on the structure from r²SCAN+U", "refractive index: HSE06, on the structure from r²SCAN+U, of the electrons alone, at long wavelengths"], "in_general": "Perturbation theory gives the electronic permittivity and, except in most magnets, the Born charges. Where it can't take the ground state's functional, another stands in. Harmonic vibrations give the ions' part. Against measurements, r²SCAN's electronic permittivity was typically 5% off (HSE06's 2%), at worst 31% high or 66% low, and the top frequency 3%. Across 120 crystals, r²SCAN's static permittivity was typically 4% off below 20, and 21% above. Our DFT code gives the electrons' response and force constants. A repeat uses VASP. Our own scripts take slopes where runs give only forces or Berry phases, impose symmetry and sum rules, find the modes, and apply Gonze and Lee's formulas.", "caveats": ["Our PAW files hold the 4f electrons of Tm in the core, as those of a trivalent ion, so its 4f moments and levels are left out unless a method treats that shell by name."]}, "notes": ["Our DFT code calculated the vibrations at Γ and the Born charges in r²SCAN+U, from the forces and the Berry phases with atoms moved, for the relaxed crystal, in its magnetic order. Perturbation theory here doesn't take that functional with spin, so the electronic permittivity is HSE06's, on the same structure. In our tests HSE06's electronic permittivity was 5% below the measured one in MnO, and 7 to 25% below PBEsol+U's in four oxides."], "structure": {"cell": {"a": 5.558, "b": 7.574, "c": 5.207}, "sites": [["Tm", "4c", 0.0724, 0.25, 0.4781], ["Fe", "4a", 0, 0, 0], ["O", "4c", 0.4532, 0.25, 0.6227], ["O", "8d", 0.1934, 0.5626, 0.6898]], "relaxed_in": "r²SCAN+U (U = 2.5 eV on Fe)", "starting_structure": "a measured one from the Crystallography Open Database"}, "values": {"electronic_permittivity": "4.93 (in HSE06, on the structure from r²SCAN+U)", "static_permittivity": 23.8, "refractive_index": "2.22 (in HSE06, on the structure from r²SCAN+U)", "birefringence": "0.06 (in HSE06, on the structure from r²SCAN+U)", "lowest_optical_vibration_at_Γ_in_cm⁻¹": "73 (in r²SCAN+U)", "highest_vibration_at_Γ_without_the_longitudinal_shift_in_cm⁻¹": "655 (in r²SCAN+U)", "highest_vibration_at_Γ_with_the_longitudinal_shift_in_cm⁻¹": 680}, "notes_on_the_results": {"notes": ["Electronic permittivity ε∞, with the ions held: 5.06 along a, 4.80 along b and 4.93 along c, with a mean of 4.93. Well below the gap and above the vibrations, the mean gives a refractive index of 2.220, and the birefringence is 0.060.", "Born charges in e, as means over directions: Tm +3.78 (principal values +3.51, +3.71 and +4.13), Fe +3.93, O1 −2.58 (principal values −3.09, −2.76 and −1.89), O2 −2.57 (principal values −3.30, −2.32 and −2.09).", "Static permittivity, with the ions free and the cell held: 21.4 along a, 27.0 along b and 23.2 along c, with a mean of 23.8. Of the 18.9 that the ions add to the mean, 3.97 comes from the vibration at 144 cm⁻¹ (kinetic energy 60% O, 24% Tm and 16% Fe), 2.61 from that at 326 cm⁻¹ (52% Fe and 47% O) and 1.94 from that at 240 cm⁻¹ (49% Fe and 49% O). The lowest vibration that adds 0.1 or more is at 115 cm⁻¹ (81% Tm and 16% Fe), and adds 0.11. The polar vibrations' mean frequency, weighted by what each adds and taken over inverse squares, is 215 cm⁻¹.", "Optical vibrations at Γ, without the longitudinal shift, run from 73 to 655 cm⁻¹, and number 57. The lowest one's kinetic energy is 77% Tm and 15% O, and the highest one's 100% O. With the field that a long polar wave brings, the highest frequency in any direction is 680 cm⁻¹, and that vibration's kinetic energy is 81% O and 15% Fe.", "For comparison, the crystal was relaxed again and calculated wholly in PBEsol, with a U of 3.5 eV on Fe. Its volume there is 1.0% smaller. That gives a mean electronic permittivity of 6.37 and a static one of 27.0, with the lowest vibration at 67 cm⁻¹."]}, "run_times": {"this_calculation": ["Our DFT code, r²SCAN+U finite-difference Γ-point phonons with their ground state (20 atoms, 72 k-points, spin-polarised): 17 min on 16 vCPUs (Intel Xeon).", "Our DFT code, r²SCAN+U single point with Berry-phase polarisation, 18 runs (20 atoms, 144 k-points, spin-polarised): 46 s to 2.5 min each on 16 vCPUs, summing to 30 min.", "Our DFT code, HSE06 single point (20 atoms, 24 k-points, spin-polarised): 6.0 min on 16 vCPUs (Intel Xeon).", "Our DFT code, HSE06 DFPT permittivity and Born charges with their ground state (20 atoms, 24 k-points, spin-polarised): 7.7 min on 32 vCPUs (AMD EPYC).", "Our DFT code, PBEsol+U single point (20 atoms, 54 k-points, spin-polarised): 45 s on 4 vCPUs (Intel Xeon).", "Our DFT code, PBEsol+U single point (20 atoms, 200 k-points, spin-polarised): 12 s on 16 vCPUs (AMD EPYC).", "Our DFT code, PBEsol+U relaxation (20 atoms, 54 k-points, spin-polarised, 7 steps): 32 s on 16 vCPUs (AMD EPYC).", "Our DFT code, PBEsol+U single point with band energies, 2 runs (20 atoms, 200 k-points, spin-polarised): 17 s (bands at 35 k-points) and 43 s (bands at 101 k-points) on 16 vCPUs.", "Our DFT code, PBEsol+U DFPT Γ-point phonons, permittivity and Born charges with their ground state (20 atoms, 72 k-points, 288-point k-mesh for the field's response in a reduced basis, spin-polarised): 11 min on 16 vCPUs (AMD EPYC).", "Together these used 22 vCPU-hours."]}}